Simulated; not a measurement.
{"formula": "Mg2AgAu", "space_group": "P4/mmm", "property": "optical response and colour of a metal", "method": {"name": "r²SCAN", "program": "dft", "known_error": "In our tests on 21 metals, its reflectance near 633 nm missed the measured one by 4 percentage points in the median, but by 19 to 28 in copper, TiN and AuAl₂, and in an earlier test by 38 in VN."}, "notes": ["The spectrum is that of independent particles, without local fields or spin–orbit coupling. The free electrons' damping isn't calculated, but taken as 0.1 eV. The transitions between bands are smeared by 0.1 eV, and their lifetimes, which would smooth peaks and dips, are left out.", "A reflectance is a flat surface's at normal incidence, and the colour is that of its mirror reflection in daylight. They and ε are means over polarisations. The film is free-standing and has that mean ε, and the sunlight is AM1.5G. The sphere is far smaller than the wavelength, and a value for a range is a mean over photon energy. The dip is the lowest clear local minimum from 390 to 750 nm, and its place is only rough.", "r²SCAN puts the filled d bands of Ag and Au too high, so any transitions from them begin too low, in a true metal by some tenths of an eV.", "The lowest plasmon is taken as the first energy at which ε₁ rises through zero with an ε₂ under 2, or under 5 if that zero is sharp. The strongest peak of energy loss can lie far higher."], "values": {"unscreened_plasma_energy_of_free_electrons_eV": 8.35, "least_unscreened_plasma_energy_over_polarisations_eV": 8.18, "polarisation_of_plasmon_and_onset": "none, as they are those of the mean ε", "lowest_plasmon_eV": 7.87, "interband_onset_eV": null, "reflectance_percent": {"450 nm": 81, "550 nm": 85, "633 nm": 85, "650 nm": 85}, "permittivity_at_633_nm": {"ε1": -23, "ε2": 11}, "dip_in_reflectance": {"wavelength_nm": 490, "reflectance_percent": 76}, "interband_ε2": {"0.5 eV": 36, "0.75 eV": 29, "1 eV": 28, "1.25 eV": 31, "1.5 eV": 20, "2 eV": 9.8, "3 eV": 3.7, "5 eV": 3.6}, "plasmonic_quality_−ε1/ε2_at_633_nm": 2.1, "colour_CIELAB": {"L*": 93, "a*": 2, "b*": 3, "C*": 3}, "sunlight_absorbed_by_an_opaque_piece_percent": 15, "daylight_through_a_10_nm_film_percent": 30, "width_of_hyperbolic_range_eV": 0.0, "absorption_of_a_small_sphere_in_water_um2_per_um3": {"400 to 700 nm": 11, "700 to 1350 nm": 1.8}, "mean_interband_ε2_from_800_to_2500_nm": 29}, "structure": {"cell": {"a": 4.593, "c": 3.354}, "sites": [["Mg", "2e", 0, 0.5, 0.5], ["Ag", "1a", 0, 0, 0], ["Au", "1c", 0.5, 0.5, 0]], "relaxed_in": "r²SCAN", "starting_structure": "a calculated one from the Open Quantum Materials Database"}, "ground_state": {"method": "r²SCAN", "program": "dft", "energy_above_hull_meV_per_atom": 14, "magnetic_order": "none"}, "notes_on_the_results": {"notes": ["The free electrons' plasma energy is 8.35 eV (8.4 across c and 8.2 along c). With the transitions between bands, the lowest plasmon lies at 7.87 eV, where the mean ε₁ rises through zero and ε₂, with the free electrons' part, is 1.5.", "Up to 8 eV, the mean ε₂ of the transitions between bands has a local peak of 3.7 at 5.1 eV. It is already over 1 at 0.3 eV, the lowest energy that is looked at, so no onset is given. A clear window, in which it stays under 1 just above the plasmon, is looked for only where the plasmon lies under 5 eV.", "At 633 nm, depending on the polarisation, it reflects 82% across c and 90% along c, a contrast of 8 points.", "Between 0.5 and 5 eV, a small sphere of it in water absorbs with its most prominent peak at 3.96 eV, where its cross-section for each volume is 242 μm² per μm³ and ε is −3.6 + 1.7i. The sphere's plasmon needs ε₁ near −3.5 and a small ε₂.", "The remaining notes are on the crystal's structure and ground state.", "The crystal lies 14 meV per atom above another structure of this formula, one from the Materials Project in space group Fm-3m."]}, "run_times": {"this_property": ["r²SCAN single point with independent-particle optics (4 atoms, 800 k-points, 200-point k-mesh for the optics, 53 bands, k·p interpolation between the k-points): 30 s on 4 vCPUs (AMD EPYC)."]}}